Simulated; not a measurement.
{"formula": "GaAlSb2", "space_group": "R3m", "property": "effective masses", "method": {"name": "r²SCAN+rVV10 without spin–orbit coupling or phonons, as the bare bands' conductivity masses, averaged over each edge's carriers at 300 K", "program": "The DFT code and BoltzTraP2 26.3.1", "known_error": "In our tests against HSE06 with spin–orbit coupling, r²SCAN's mean masses were 8% off for the electrons of 12 semiconductors and 13% off for the holes of nine, which were mostly too light."}, "notes": ["A carrier's mass is the harmonic mean over directions.", "The distance to the next band is the least at one k-point, among the states within 0.1 eV of the edge.", "Spin–orbit coupling on its heavy atoms can change the masses markedly.", "Spin–orbit coupling splits a degenerate valence top, and can make the holes' density-of-states mass lighter.", "The remaining notes are on the crystal's structure and ground state.", "Without spin–orbit coupling, a narrow gap in r²SCAN+rVV10 of a compound of Sb, Te, Hg or Tl can be too wide as well as too narrow.", "With spin–orbit coupling a gap in r²SCAN+rVV10 is usually too narrow, so it needn't be nearer the real one than the gap without."], "structure": {"cell": {"a": 4.337, "c": 21.236}, "sites": [["Ga", "3a", 0, 0, 0], ["Al", "3a", 0, 0, 0.4997], ["Sb", "3a", 0, 0, 0.1246], ["Sb", "3a", 0, 0, 0.6253]], "relaxed_in": "r²SCAN+rVV10", "starting_structure": "a calculated one from the Materials Project"}, "values": {"electron_mass_mₑ": 0.075, "electron_masses_by_direction_mₑ": {"in the ab plane": 0.063, "along c": 0.12}, "electron_density_of_states_mass_mₑ": 0.071, "effective_density_of_conduction_states_at_300_K_per_cm3": 4.7e+17, "conduction_bottom_at": "Γ", "distance_to_the_next_conduction_band_eV": 1.1, "hole_mass_mₑ": 0.32, "hole_masses_by_direction_mₑ": {"in the ab plane": 0.32, "along c": 0.33}, "hole_density_of_states_mass_mₑ": 1.1, "effective_density_of_valence_states_at_300_K_per_cm3": 2.9e+19, "valence_top_at": "Γ", "distance_to_the_next_valence_band_eV": 0.0}, "ground_state": {"method": "r²SCAN+rVV10", "program": "dft", "energy_above_hull_meV_per_atom": 3, "magnetic_order": "none"}, "notes_on_the_results": {"notes": ["Two bands meet at the valence top."]}, "run_times": {"this_property": ["r²SCAN+rVV10 single point with band energies, 6 runs (4 atoms, 196 k-points): from 11 s (bands at 58 k-points) to 23 s (bands at 254 k-points) on 4 vCPUs (AMD EPYC), summing to 1.8 min.", "BoltzTraP2, band interpolation and Boltzmann transport (4 atoms, 4 bands, 740 irreducible k-points): 39 s on 4 vCPUs (AMD EPYC).", "Together these used 9.8 vCPU-minutes."]}}